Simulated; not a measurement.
{"formula": "KSbClF3", "space_group": "Pbca", "property": "band gap", "method": {"name": "HSE06, without phonons or spin–orbit coupling, but for the values that name the coupling", "program": "dft"}, "notes": ["HSE06's band edges were sought on its k-mesh, at points where the ground state's bands lie at or near their edges, and where its own levels pointed to a narrower gap. So a place that symmetry doesn't fix is usually taken from those bands, and is only rough.", "The change that spin–orbit coupling makes to the gap is from HSE06 made self-consistent with it.", "HSE06's band edges weren't searched for again with the coupling, so its gap with that may really be narrower.", "Coordinates of k are in the reciprocal axes of the conventional cell."], "caution": "The crystal's structure or ground state is in some doubt; see the notes after the results.", "structure": {"cell": {"a": 7.997, "b": 8.076, "c": 14.715}, "sites": [["K", "8c", 0.1814, 0.1964, 0.059], ["Sb", "8c", 0.1287, 0.0036, 0.3246], ["Cl", "8c", 0.0165, 0.1304, 0.8554], ["F", "8c", 0.1096, 0.7332, 0.8535], ["F", "8c", 0.1131, 0.4972, 0.1505], ["F", "8c", 0.1629, 0.0342, 0.4553]], "relaxed_in": "r²SCAN", "starting_structure": "a calculated one from the Materials Project"}, "values": {"band_gap_eV": 5.83, "gap_type": "indirect, but nearly direct", "valence_top_at": "zone-boundary point k = (0.5, 0, 0)", "conduction_bottom_at": "near k = (0.33, 0.27, 0)", "least_direct_gap_eV": 5.86, "least_direct_gap_at": "near k = (0.33, 0.27, 0)", "band_gap_with_spin_orbit_eV": 5.73, "least_direct_gap_with_spin_orbit_eV": 5.76}, "ground_state": {"method": "r²SCAN", "program": "dft", "energy_above_hull_meV_per_atom": 0, "band_gap_eV": 5.11, "band_gap_with_spin_orbit_eV": 5.0, "magnetic_order": "none"}, "notes_on_the_results": {"notes": ["At their nearest, the two edges' k-points lie 0.25 Å⁻¹ apart.", "The remaining notes are on the crystal's structure and ground state.", "The ground state's band edges weren't searched for again with spin–orbit coupling, so its gap with that may be too wide."], "on_the_method": {"known_error": "In our tests on ten ionic halides to which it gave 4 to 6 eV, HSE06 was 1.1 to 2.6 eV narrower than the measured band gap."}}, "run_times": {"this_property": ["HSE06 single point with band energies, 2 runs (48 atoms): 26 s (4 k-points, bands at 2 k-points) and 55 s (8 k-points, bands at 6 k-points) on 32 vCPUs (AMD EPYC).", "HSE06+SOC single point with band energies (48 atoms, 4 k-points, bands at 2 k-points): 3.2 min on 32 vCPUs (AMD EPYC).", "Together these used 2.4 vCPU-hours."]}}